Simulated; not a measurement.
{"formula": "CaPdZn2Ge", "space_group": "Imm2", "property": "Bader charges", "method": {"name": "r²SCAN, with Bader's analysis of the density", "program": "our DFT code", "known_error": "In our tests on over 100 crystals, our DFT code's and VASP's mean charges of an element differed by 0.01 e in the median, and by about 0.3 e at most, in perchlorates, where our DFT code's match a calculation with all the electrons."}, "notes": ["Sites are numbered by element in the order of the structure's list, and are given only where an element's atoms differ by 0.05 e or more.", "A Bader charge is not an oxidation state: in a salt it's usually smaller, and in an alloy it also counts how the atoms share the space.", "Our own script averages the atoms' charges, and gives any maximum of the density on a bond between two like atoms of a non-metal or metalloid to those atoms.", "Electrons between the atoms, as in an electride, count as an atom's unless the density has a maximum there."], "values": {"mean_charges_e": {"Ca": 1.42, "Pd": -0.74, "Zn": -0.06, "Ge": -0.56}, "charges_of_unlike_sites_e": {"Zn1": -0.15, "Zn2": 0.03}, "mean_basin_volumes_Å3": {"Ca": 14.2, "Pd": 22.1, "Zn": 17.2, "Ge": 22.1}}, "structure": {"cell": {"a": 4.164, "b": 4.239, "c": 10.512}, "sites": [["Ca", "2a", 0, 0, 0], ["Pd", "2b", 0, 0.5, 0.2589], ["Zn", "2a", 0, 0, 0.62], ["Zn", "2b", 0, 0.5, 0.7504], ["Ge", "2a", 0, 0, 0.3851]], "relaxed_in": "r²SCAN", "starting_structure": "a calculated one from the Alexandria database"}, "ground_state": {"method": "r²SCAN", "program": "our DFT code", "energy_above_hull_meV_per_atom": 115, "magnetic_order": "none"}, "run_times": {"this_property": ["Our DFT code, r²SCAN single point with Bader charges (5 atoms, 960 k-points): 41 s on 4 vCPUs (Intel Xeon)."]}}